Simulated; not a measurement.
{"formula": "LaSb5O12", "space_group": "R-3m", "property": "point defect", "of": {"defect": "O vacancy", "site": ["O", "18h", 0.1316, 0.8684, 0.7167]}, "method": {"name": "HSE06 supercell at one k-point, with the atoms held where r²SCAN left them after a search in PBEsol, and corrected for its size", "program": "VASP 6.6.1, with our DFT code for the band gap and the permittivities, and pydefect 0.10.1 for the correction", "known_error": "Seven anion vacancies' levels were 0.5 eV from measured ones on average."}, "notes": ["Only the nearest neighbours are listed, so longer bonds may be left out.", "The remaining notes are on the crystal's structure and ground state.", "The gap in r²SCAN is typically 20 to 30% too narrow, by our tests."], "caution": "Some of these results are doubtful; see the notes after them.", "structure": {"cell": {"a": 7.306, "c": 16.551}, "sites": [["La", "3a", 0, 0, 0], ["Sb", "6c", 0, 0, 0.3476], ["Sb", "9d", 0.5, 0, 0.5], ["O", "18h", 0.1247, 0.8753, 0.1338], ["O", "18h", 0.1316, 0.8684, 0.7167]], "relaxed_in": "r²SCAN", "starting_structure": "a measured one from the Crystallography Open Database"}, "values": {"host_band_gap_eV": 4.7, "stable_charges": [2, 0, -1, -2], "further_charges_may_be_stable": true, "transition_levels": [{"charges": "+2/0", "above_valence_band_eV": 1.94, "below_conduction_band_eV": 2.76}, {"charges": "0/-1", "above_valence_band_eV": 3.97, "below_conduction_band_eV": 0.73}, {"charges": "-1/-2", "above_valence_band_eV": 4.6, "below_conduction_band_eV": 0.1}]}, "ground_state": {"method": "r²SCAN", "program": "our DFT code", "energy_above_hull_meV_per_atom": 0, "magnetic_order": "none"}, "notes_on_the_results": {"notes": ["Charges from +2 to −2 were calculated, in a supercell of 72 atoms whose images lie 10.1 Å apart. There, at one mean-value k-point, away from Γ, VASP relaxed 17 defect structures with PBEsol, and then, with r²SCAN, the best at each charge that the defect held. A relaxation stops, often at its first step in the second functional, once it is predicted to gain under 4 meV more in the first or 8 meV in the second, and that gain is counted. One that runs out of steps may have up to 50 meV left. The size correction (after Kumagai and Oba) uses a static permittivity of 11.0 to 12.7 by axis. Of two sites it is on the one that is lowest at a charge of 0, by 0.23 eV in PBEsol. Its other charges were started only there, and on another site its levels may differ.", "VASP then ran HSE06 on five of the defect's structures and on the perfect cell, with the atoms held. Those are the states that were stable in r²SCAN or might become so, and the hybrid hasn't tested any other charge. The valence-band top is the perfect cell's highest level, moved by r²SCAN's step from its k-point to the true top, and the gap of 4.7 eV is HSE06's by our DFT code. These values leave out spin–orbit coupling, which hardly changes the ground state's gap.", "As the Fermi level rises through the gap, the defect's charge seems to go from +2 to 0, then −1, then −2. (+2/0) lies 1.94 eV above the valence-band top and 2.76 eV below the conduction-band bottom. It takes more than one electron at once (negative U), and there the charge +1 lies 0.40 eV higher. (0/−1) lies 3.97 eV above the valence-band top and 0.73 eV below the conduction-band bottom. (−1/−2) lies 4.60 eV above the valence-band top and 0.10 eV below the conduction-band bottom.", "Counting from the valence-band top, the study from r²SCAN's energies, in the same gap, has (+2/0) at 1.87 eV; (0/−1) at 3.88 eV; (−1/−2) at 4.46 eV.", "At a charge of 0, its 2 nearest Sb (at first 1.98 Å away) move by 0.2 to 0.4 Å inwards. At a charge of −1, with one unpaired electron and 51% of the atoms' spin on one Sb, its 2 nearest Sb (at first 1.98 Å away) move about 0.1 Å inwards. At a charge of −2, its 2 nearest Sb (at first 1.98 Å away) move about 0.1 Å inwards. At a charge of +2, one Sb atom nearby moves 1.0 Å away from the site, and then has 2 O at 1.98 Å.", "That near the conduction-band bottom, and at so high a charge, (−1/−2) may not lie in the gap at all, given the error of the correction for the cell's size.", "The study in r²SCAN has these doubts, which the hybrid hasn't tested. A separate search, for the crystal's doping limits, found this defect lower, with a formation energy at the valence-band top of 5.06 eV at a charge of −1, 8.54 eV at −2, 13.55 eV at −3 and 17.16 eV at −4, though perhaps on another site. So a stable charge or a level may be missing or wrong here.", "In the study in r²SCAN, the last electron at a charge of −2 is bound hardly more deeply, if at all, than one that traps itself in the perfect crystal, which gains 0.45 eV with its self-interaction avoided. So it may belong or pass to the host, and that charge may not be stable. HSE06 often makes so wide a gap too narrow, by a few tenths of an eV or, in the widest, by over 2 eV, so levels may lie further from one edge or both than is given, and one just inside the true gap may be missed."]}, "run_times": {"this_property": ["Our DFT code, r²SCAN single point (18 atoms, 50 k-points): 13 s on 4 vCPUs (Intel Xeon).", "Our DFT code, HSE06 single point with band energies (18 atoms, 3×3×3 k-mesh, bands at 5 k-points): 63 s on 16 vCPUs (AMD EPYC).", "Our DFT code, r²SCAN single point with band energies (18 atoms, 80 k-points, bands at 4 k-points): 18 s on 4 vCPUs (Intel Xeon).", "Our DFT code, r²SCAN DFPT Γ-point phonons, permittivity and Born charges with their ground state (18 atoms, 50 k-points, further k-points of its own for the field's response): 37 s on 16 vCPUs (AMD EPYC).", "pydefect, finite-size charge corrections, 20 runs: 2 to 3 s each on 4 vCPUs (AMD EPYC), summing to 58 s.", "Its runs, timed or not, include those on the perfect crystal, and the semilocal search for the defect's structures."]}}